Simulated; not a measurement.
{"formula": "Y3CrGa3Ge2", "space_group": "P-62m", "property": "magnetic ground state among collinear orders", "method": {"name": "r²SCAN", "program": "dft", "known_error": "On metals of V to Ni other than oxides and halides in our tests, it told rightly whether a magnet has a net moment or is an antiferromagnet in 82 of 96, made strong magnets' net moments 14% too large on average, and gave moments to 13 of 22 that have no magnetic order. Its competing phases and elements may have used any of our builds. Put on one zero, their energies agreed within 0.13 meV per atom in nine of ten, but about one magnetic run in fifty ended in another state."}, "notes": ["The moments are spins alone, and a site's is that within a sphere whose radius is about 0.4 of its atom's shortest bond.", "r²SCAN puts the magnetic metals Cr, Fe and Co too low in energy beside many of their compounds, so one that has been made can seem unstable, most of all where that element is among its competing phases.", "Plain r²SCAN's moments in the antiferromagnetic metals that we tested were about right where the measured ones are large, but 1 to 2 μB too high where those are about 2 μB or less. Plain r²SCAN also gives moments, small or large, to many metals that have no magnetic order."], "caution": "Some of these results are doubtful; see the notes after them.", "values": {"magnetic_order": "antiferromagnetic", "kind_of_order_is_decided_in_this_method": true, "net_moment_μB_per_formula_unit": 0.0, "site_moments_μB": {"Y": [0.04, -0.04], "Cr": [3.2, -3.2]}, "list_of_orders": [{"order": "the ground state's order (spins opposed in all of the Cr–Cr pairs at 4.20 Å and none at 7.00 Å)", "energy_meV_per_magnetic_atom": -45}, {"order": "spins opposed in none of the Cr–Cr pairs at 4.20 Å and 2/3 at 7.00 Å", "energy_meV_per_magnetic_atom": -3.6}, {"order": "parallel spins", "energy_meV_per_magnetic_atom": 0}, {"order": "spins opposed in all of the Cr–Cr pairs at 4.20 Å and 2/3 at 7.00 Å", "energy_meV_per_magnetic_atom": 3.4}]}, "structure": {"cell": {"a": 7.02, "c": 4.202}, "sites": [["Y", "3f", 0.413, 0, 0], ["Cr", "1a", 0, 0, 0], ["Ga", "3g", 0.7615, 0, 0.5], ["Ge", "2d", "1/3", "2/3", 0.5]], "relaxed_in": "r²SCAN", "starting_structure": "a calculated one from the Alexandria database"}, "ground_state": {"method": "r²SCAN", "program": "dft", "energy_above_hull_meV_per_atom": 43}, "notes_on_the_results": {"notes": ["By their coarse meshes of k-points, the list's energies can be several meV off.", "Spins are opposed in all of the Cr–Cr pairs at 4.20 Å. The spins form alternating (001) layers, 4.2 Å apart.", "This is the lowest state found from four collinear starts. The list's distances and energies, per Cr, are from rougher runs with fewer k-points, on the structure relaxed from parallel spins. With the two compared states relaxed and with the full k-points, this state lies 49 meV per Cr below parallel spins."]}}